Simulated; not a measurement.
{"formula": "BaSrMgTe3", "space_group": "Pnma", "property": "band gap", "method": {"name": "HSE06, without phonons or spin–orbit coupling, but for the values that name the coupling", "program": "dft", "known_error": "In our tests on 150 semiconductors to which it gave 1 to 4 eV, HSE06 missed the measured gap by 0.3 eV on average, and was up to about 1 eV too narrow in ionic ones."}, "notes": ["The change that spin–orbit coupling makes to the gap is from HSE06 made self-consistent with it.", "HSE06's band edges weren't searched for again with the coupling, so its gap with that may really be narrower.", "In our tests on 16 gaps under 4 eV, HSE06 with the coupling was 0.2 eV narrower than measured on average, and it can be 1 eV narrower in an ionic crystal."], "caution": "The crystal's structure or ground state is in some doubt; see the notes after the results.", "values": {"band_gap_eV": 2.26, "gap_type": "direct", "valence_top_at": "Γ", "conduction_bottom_at": "Γ", "least_direct_gap_eV": 2.26, "band_gap_with_spin_orbit_eV": 2.01, "least_direct_gap_with_spin_orbit_eV": 2.01}, "structure": {"cell": {"a": 9.724, "b": 4.729, "c": 18.441}, "sites": [["Ba", "4c", 0.0744, 0.25, 0.2089], ["Sr", "4c", 0.2477, 0.25, 0.9597], ["Mg", "4c", 0.1257, 0.25, 0.6328], ["Te", "4c", 0.0128, 0.25, 0.4044], ["Te", "4c", 0.192, 0.25, 0.7793], ["Te", "4c", 0.3783, 0.25, 0.5646]], "relaxed_in": "r²SCAN+rVV10", "starting_structure": "a calculated one from the Open Quantum Materials Database"}, "ground_state": {"method": "r²SCAN+rVV10", "program": "dft", "energy_above_hull_meV_per_atom": 31, "band_gap_eV": 1.91, "band_gap_with_spin_orbit_eV": 1.69, "magnetic_order": "none"}, "notes_on_the_results": {"notes": ["The remaining notes are on the crystal's structure and ground state.", "The ground state's band edges weren't searched for again with spin–orbit coupling, so its gap with that may be too wide."]}, "run_times": {"this_property": ["HSE06 single point with band energies (24 atoms, 10 k-points, bands at 4 k-points): 33 s on 32 vCPUs (AMD EPYC).", "HSE06 single point (24 atoms, 6 k-points): 20 s on 32 vCPUs (AMD EPYC).", "HSE06+SOC single point (24 atoms, 6 k-points): 1.7 min on 32 vCPUs (AMD EPYC).", "Together these used 82 vCPU-minutes."]}}